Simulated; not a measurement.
{"formula": "Ca6AsN2I3", "space_group": "C2/m", "property": "effective masses", "method": {"name": "r²SCAN+rVV10 without spin–orbit coupling or phonons, as the bare bands' conductivity masses, averaged over each edge's carriers at 300 K", "program": "The DFT code and BoltzTraP2 26.3.1", "known_error": "We have no test on bands as narrow as its holes', whose masses depend strongly on the functional, and whose real carriers often hop as small polarons, while in our tests the electrons' masses of 12 semiconductors were 8% off HSE06's."}, "notes": ["A carrier's mass is the harmonic mean over directions.", "The distance to the next band is the least at one k-point, among the states within 0.1 eV of the edge.", "Spin–orbit coupling on its heavy atoms can change the masses markedly.", "Coordinates of k are in the reciprocal axes of the conventional cell.", "The remaining notes are on the crystal's structure and ground state.", "The gap in r²SCAN+rVV10 is typically 20 to 30% too narrow, by our tests."], "values": {"electron_mass_mₑ": 0.61, "electron_masses_by_direction_mₑ": {"at 13° from [10−1]": 0.55, "at 6° from [101]": 0.63, "along b": 0.67}, "electron_density_of_states_mass_mₑ": 1.4, "effective_density_of_conduction_states_at_300_K_per_cm3": 4.3e+19, "conduction_bottom_at": "zone-boundary point k = (0.5, 0.5, −0.5)", "distance_to_the_next_conduction_band_eV": 0.31, "hole_mass_mₑ": 7.4, "hole_masses_by_direction_mₑ": {"at 5° from [10−1]": 5.9, "along b": 8.5, "at 2° from [101]": 8.5}, "hole_density_of_states_mass_mₑ": 7.7, "effective_density_of_valence_states_at_300_K_per_cm3": 5.4e+20, "valence_top_at": "zone-boundary point k = (0, 1, 0)", "distance_to_the_next_valence_band_eV": 0.0}, "structure": {"cell": {"a": 6.862, "b": 11.879, "c": 7.686, "beta": 107.3}, "sites": [["Ca", "4i", 0.3128, 0, 0.8279], ["Ca", "8j", 0.2429, 0.1852, 0.1736], ["As", "2a", 0, 0, 0], ["N", "4g", 0, 0.3334, 0], ["I", "2d", 0, 0.5, 0.5], ["I", "4h", 0, 0.1625, 0.5]], "relaxed_in": "r²SCAN+rVV10", "starting_structure": "a calculated one from the Alexandria database"}, "ground_state": {"method": "r²SCAN+rVV10", "program": "dft", "energy_above_hull_meV_per_atom": 34, "magnetic_order": "none"}, "notes_on_the_results": {"notes": ["The conduction band comes within 0.02 eV of its bottom at the zone-boundary point k = (0, 1, 0) too."]}, "run_times": {"this_property": ["r²SCAN+rVV10 single point with band energies, 5 runs (12 atoms, 32 k-points): from 9 s (bands at 55 k-points) to 38 s (bands at 320 k-points) on 16 vCPUs, summing to 2.0 min.", "r²SCAN+rVV10 single point with band energies (12 atoms, 32 k-points, bands at 5 k-points): 16 s on 4 vCPUs (Intel Xeon).", "BoltzTraP2, band interpolation and Boltzmann transport (12 atoms, 6 bands, 577 irreducible k-points): 38 s on 4 vCPUs (AMD EPYC).", "Together these used 36 vCPU-minutes."]}}